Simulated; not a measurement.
{"formula": "CsAlGeSe3", "space_group": "Cmcm", "property": "spin–orbit splittings at the band edges", "method": {"name": "r²SCAN with spin–orbit coupling", "program": "dft", "known_error": "In our tests on 11 semiconductors with no atom heavier than tellurium, r²SCAN's split-off energies were typically 5% under the measured ones (in Carrier and Wei, arXiv:cond-mat/0403409), while its gaps are usually too narrow, and its spin splittings have had only one test against measurement (Sakano et al., arXiv:1205.3005)."}, "notes": ["The bands, and so the gap, were made self-consistent with spin–orbit coupling, with no atom moved.", "The crystal has an inversion, which with time reversal keeps every level twofold, so no band's spins are split.", "Coordinates of k are in the reciprocal axes of the conventional cell."], "caution": "The crystal's structure or ground state is in some doubt; see the notes after the results.", "values": {"r²SCAN_gap_without_the_coupling_eV": 0.96, "r²SCAN_gap_with_the_coupling_eV": 0.95, "valence_top_at": "near k = (0.22, 0, 0)", "conduction_bottom_at": "Γ", "valence_spin_splitting_meV": 0, "valence_spin_splitting_coefficient_α_eV_Å": 0, "conduction_spin_splitting_meV": 0, "conduction_spin_splitting_coefficient_α_eV_Å": 0}, "structure": {"cell": {"a": 4.033, "b": 16.013, "c": 10.793}, "sites": [["Cs", "4c", 0, 0.2655, 0.25], ["Al", "4c", 0, 0.5461, 0.25], ["Ge", "4a", 0, 0, 0], ["Se", "4c", 0, 0.9542, 0.25], ["Se", "8f", 0, 0.3814, 0.5614]], "relaxed_in": "r²SCAN+rVV10", "starting_structure": "a calculated one from the Open Quantum Materials Database"}, "ground_state": {"method": "r²SCAN+rVV10", "program": "dft", "energy_above_hull_meV_per_atom": 96, "magnetic_order": "none"}, "notes_on_the_results": {"notes": ["Without the coupling, neither edge is a threefold level that lies clear of the other bands, so no split-off energy is given.", "The remaining notes are on the crystal's structure and ground state.", "At its size, the gap in r²SCAN+rVV10 is typically 20 to 40% too narrow, by our tests, and can be under half the real one."]}, "run_times": {"this_property": ["r²SCAN single point, 2 runs (12 atoms): 12 s (48 k-points) and 20 s (120 k-points) on 4 vCPUs (Intel Xeon).", "r²SCAN single point with band energies (12 atoms, 81 k-points, bands at 100 k-points): 27 s on 16 vCPUs (Intel Xeon).", "r²SCAN single point with band energies (12 atoms, 81 k-points, bands at 28 k-points): 18 s on 4 vCPUs (Intel Xeon).", "r²SCAN+SOC single point with band energies (12 atoms, 81 k-points, with a search for the band edges over many further k-points): 17 s on 16 vCPUs (Intel Xeon).", "Together these used 15 vCPU-minutes."]}}